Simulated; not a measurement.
{"formula": "RbSmMo2O8", "space_group": "Pbcn", "property": "point defect", "of": {"defect": "N on O's site", "site": ["O", "8d", 0.2473, 0.4641, 0.0019]}, "method": {"name": "r²SCAN supercell at one k-point, searched from several starting structures in PBEsol, corrected for its size, and set against HSE06's band edges", "program": "VASP 6.6.1, with our DFT code for the band edges and the permittivity, and pydefect 0.10.1 for the correction", "known_error": "Twenty-four acceptors' levels were 0.26 eV from measured ones on average, and mostly too deep; formation energies were 0.5 eV off for Schottky and Frenkel pairs, nearly all in halides, and a like calculation of neutral oxygen vacancies was 0.8 eV off."}, "notes": ["Only the nearest neighbours are listed, so longer bonds may be left out.", "The remaining notes are on the crystal's structure and ground state.", "Sm is calculated as trivalent, with its 4f electrons held in the core, so their moment and levels are left out. Its PAW file is pslibrary's, regenerated with an added f projector that was set by agreement with VASP.", "Sm's empty 4f level may really lie below the conduction band, and narrow the gap.", "The gap in r²SCAN is usually too narrow, unless a real 4f level lies inside it."], "caution": "Some of these results are doubtful; see the notes after them.", "values": {"stable_charges": null, "transition_levels": null, "formation_energy_with_fermi_level_at_valence_band_top_eV": null, "formation_energy_with_fermi_level_in_mid_gap_eV": null}, "structure": {"cell": {"a": 5.142, "b": 19.161, "c": 8.147}, "sites": [["Rb", "4c", 0, 0.2282, 0.25], ["Sm", "4c", 0, 0.9945, 0.25], ["Mo", "8d", 0.0208, 0.4011, 0.5134], ["O", "8d", 0.1017, 0.3174, 0.9783], ["O", "8d", 0.2253, 0.4037, 0.3393], ["O", "8d", 0.2473, 0.4641, 0.0019], ["O", "8d", 0.2369, 0.41, 0.6834]], "relaxed_in": "r²SCAN", "starting_structure": "a measured one from the Crystallography Open Database"}, "ground_state": {"method": "r²SCAN", "program": "our DFT code", "energy_above_hull_meV_per_atom": 0, "magnetic_order_without_4f_moments": "none"}, "notes_on_the_results": {"notes": ["Charges from +3 to −1 were calculated, in a supercell of 96 atoms whose images lie 9.6 Å apart. There, at one mean-value k-point, away from Γ, VASP relaxed 17 defect structures with PBEsol, and then, with r²SCAN, the best at each charge that the defect held. A relaxation stops, often at its first step in the second functional, once it is predicted to gain under 4 meV more in the first or 8 meV in the second, and that gain is counted. One that runs out of steps may have up to 50 meV left. The size correction (after Kumagai and Oba) uses a static permittivity taken as 6.3 to 10.8 by axis. In our DFT code's perturbation theory with r²SCAN a polar vibration is too near zero in frequency to fix the permittivity, and that vibration is taken as real and very soft. Of three sites it is on the one that is lowest at a charge of −1, by 0.05 and 0.13 eV in PBEsol. Its other charges were started only there, and on another site its levels may differ. Of the four sites that O has, only three were calculated.", "The band edges are HSE06's, by our DFT code, 5.1 eV apart. Aligned by the mean electrostatic potential, HSE06's valence-band top lies 0.71 eV below r²SCAN's, and its conduction-band bottom 0.36 eV above r²SCAN's, whose gap is 4.03 eV with the supercell's settings. The 4f electrons of Sm are held in the core, so any band edge, level or trapping that they would bring is left out. Unless it is said below, a deep level stays put while those edges move, so its depth changes by that edge's shift.", "The defect's levels aren't settled, since at a charge of +3 a run didn't finish or didn't settle.", "The study goes on without counting those runs of the defect, so none of the numbers below is settled. As the Fermi level rises through the gap, the defect's charge goes from +3 to +2, then 0, then −1. (+3/+2) lies 0.70 eV above the valence-band top and 4.41 eV below the conduction-band bottom. (+2/0) lies 1.52 eV above the valence-band top and 3.59 eV below the conduction-band bottom. It takes more than one electron at once, but there the charge +1 lies 0.07 eV higher, so near that a negative U isn't shown. (0/−1) lies 2.39 eV above the valence-band top and 2.71 eV below the conduction-band bottom. A missing state could only deepen the acceptor level.", "At a charge of −1, it has 1 Mo at 1.80 Å and 2 Sm at 2.44 to 2.49 Å, where O had 1 Mo at 1.84 Å and 2 Sm at 2.47 to 2.55 Å. At a charge of 0, with one unpaired electron and 61% of the atoms' spin on one N, it has 1 Mo at 1.88 Å and 2 Sm at 2.52 to 2.58 Å, where O had 1 Mo at 1.84 Å and 2 Sm at 2.47 to 2.55 Å. At a charge of +2, with one unpaired electron and 81% of the atoms' spin on one N and one O, it has 1 O at 1.35 Å and 1 Sm at 2.38 Å, where O had 1 Mo at 1.84 Å and 2 Sm at 2.47 to 2.55 Å (of which 1 Sm is now 3.11 Å away and 1 Mo is now 2.07 Å away), and lies 0.5 Å off the site, and one O atom has moved 1.3 Å towards the defect's site. At a charge of +3, it has 1 O at 1.27 Å and 1 Sm at 2.42 Å, where O had 1 Mo at 1.84 Å and 2 Sm at 2.47 to 2.55 Å (of which 1 Sm is now 3.31 Å away and 1 Mo is now 2.14 Å away), and lies 0.7 Å off the site, and one O atom has moved 1.3 Å towards the defect's site.", "Formation energy, not settled: 2.81 eV with the Fermi level in mid-gap (−0.76 eV at the valence-band top and 0.26 eV at the conduction-band bottom), under the conditions of growth that favour the defect most, with chemical potentials, counted from the elements at 0 K, of −1.03 eV for N and −2.97 eV for O, in equilibrium with N₂ gas at 1000 K and 1 bar, solid Rb₂MoO₄ from the Materials Project, solid MoO₂ from the Materials Project and solid Sm₄Mo₄O₁₁ from the Materials Project. Where the energy is below zero, the defect would form until it had moved the Fermi level.", "At a charge of 0 the defect can capture an electron from the conduction-band bottom, which frees 2.71 eV. Its luminescence isn't settled, since its levels aren't, so these numbers are only for information. The atoms then move, by 3.9 amu^½ Å in mass-weighted distance, and give 1.01 eV to phonons, so the emission peaks at 1.70 eV. Of that relaxation, 0.27 eV is the correction for the cell's size, mostly for the ions' polarisation beyond it. The motion and its forces are only those within the cell. By the forces that set off that motion, the phonons' mean energy is 62 meV, and so the Huang–Rhys factor is 16. That makes the band 0.59 eV wide at half its height in the cold, and 0.64 eV at 300 K. The two states' parabolas cross 0.72 eV up, which is the classical barrier to capture without light. Any error in HSE06's gap passes into these energies.", "At a charge of +3 at least one starting structure didn't settle, or rearranged the whole cell, and is left out.", "The remaining notes are on the crystal's structure and ground state.", "Learned potentials relaxed some other structures of this formula and put them higher, and DFT didn't calculate them, so one may still be lower."]}, "run_times": {"this_property": ["Our DFT code, r²SCAN single point (48 atoms, 12 k-points): 25 s on 4 vCPUs (Intel Xeon).", "Our DFT code, HSE06 single point with band energies (48 atoms, 8 k-points, bands at 1 k-point): 2.6 min on 32 vCPUs (Intel Xeon).", "Our DFT code, r²SCAN single point with band energies (48 atoms, 24 k-points, bands at 4 k-points): 14 s on 16 vCPUs (AMD EPYC).", "Our DFT code, r²SCAN DFPT Γ-point phonons, permittivity and Born charges with their ground state (48 atoms, 12 k-points): 37 min on 16 vCPUs (Intel Xeon).", "pydefect, finite-size charge corrections, 19 runs: 2 to 4 s each on 4 vCPUs, summing to 45 s.", "Its runs, timed or not, include those on the perfect crystal, and any on an element, but not those behind its hull of competing phases."]}}